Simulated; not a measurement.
{"formula": "Ca4Pd2AgAu", "space_group": "R-3m", "property": "Mössbauer parameters", "of": {"nucleus": "197Au"}, "method": {"name": "r²SCAN", "program": "dft", "known_error": "Those of linear gold(I) were 11 to 38% too small, and those of square-planar gold(III) up to 1.9 mm/s off, most of all where the measured one is near zero."}, "notes": ["Spin–orbit coupling is left out, which can move the gradients at and beside Au. In our tests it moved some heavy elements' by next to nothing, and Bi's in Bi₂Se₃ by over half.", "The line was fitted to shifts from −1.47 to +2.45 mm/s, so one outside that range may be further off."], "values": {"sites": {"Au": {"isomer_shift_mm_per_s": null, "quadrupole_splitting_mm_per_s": 0.11}}}, "structure": {"cell": {"a": 5.064, "c": 24.746}, "sites": [["Ca", "6c", 0, 0, 0.1266], ["Ca", "6c", 0, 0, 0.3766], ["Pd", "6c", 0, 0, 0.2528], ["Ag", "3a", 0, 0, 0], ["Au", "3b", 0, 0, 0.5]], "relaxed_in": "r²SCAN", "starting_structure": "a calculated one from the Alexandria database"}, "ground_state": {"method": "r²SCAN", "program": "dft", "energy_above_hull_meV_per_atom": 31, "magnetic_order": "none"}, "notes_on_the_results": {"notes": ["The parameters are for atoms at rest. Velocities are for the γ ray of 77.3 keV. The splitting has the sign of eQVzz, for the ground level's tabulated quadrupole moment Q of +547 mb (Stone, IAEA, INDC(NDS)-0833, 2021).", "At Au the isomer shift comes out as +7.10 mm/s.", "At Au, a coarser mesh of k-points changes the quadrupole splitting by 0.03 mm/s.", "So its gradient, in 10²¹ V/m², isn't given as a value: Vzz = +1.00 along c (towards a neighbouring Ca) and η = 0.", "By Löwdin's projections in the DFT code, Au's d orbitals hold 9.70 electrons, and dxy + dx²−y² − (dxz + dyz)/2 − dz² is 0.00, with z along the axis of Vzz. These counts move charge from anions to cations, so they compare only between sites with like neighbours, and to about 0.03 electron. A positive imbalance makes Vzz more positive, but uneven p orbitals, which aren't counted, often outweigh it.", "The isomer shift is against a source in Pt, from the density at the nucleus by a straight line that is fitted to the measured shifts of 12 sites. It misses those by nearly a fifth of their range, so the shift isn't given as a value."]}, "run_times": {"this_property": ["r²SCAN single point with electric field gradients (8 atoms, 2,048 k-points): 1.9 min on 4 vCPUs (Intel Xeon).", "r²SCAN single point with electric field gradients on a coarser k-mesh as a check (8 atoms, 1,323 k-points): 39 s on 4 vCPUs (Intel Xeon).", "r²SCAN single point (8 atoms, 500 k-points): 22 s on 4 vCPUs (AMD EPYC).", "Together these used 12 vCPU-minutes."]}}